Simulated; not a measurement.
{"formula": "MnAlF5", "space_group": "C2/c", "property": "lattice thermal conductivity", "of": {"temperature_K": 600}, "method": {"name": "the phonons' Boltzmann equation with three-phonon, four-phonon and isotope scattering but none by spins, and wave-like tunnelling between branches, on forces from r²SCAN+U", "program": "The DFT code, phono3py 4.13 and FourPhonon 1.3, with our own scripts for the force constants", "known_error": "In our tests near 300 K, some in PBEsol, crystals that were too anharmonic for this method or had imaginary modes came out at 0.3 to 4 times the measured value."}, "notes": ["The crystal is taken as perfectly ordered, and any mixing of its elements on one kind of site, as in a solid solution, would usually lower the conductivity, and greatly if their masses differ widely.", "The forces are those of the antiferromagnetic state that was calculated, at 0 K. Heat that the spins carry is left out, and so is their scattering of phonons. That scattering would lower the lattice's part, above all where the spins are disordered. In our test at 300 K, MnF₂, MnO and MnTe, and NiO and Fe₂O₃ with a U, came out at 0.7 to 1.4 times their measured conductivities, but Cr₂O₃ at 3.4 times.", "An element's sites are numbered in the order in which the structure lists them.", "Wavevectors q are in the reciprocal axes of the conventional cell.", "The remaining notes are on the crystal's structure and ground state.", "In our tests on five chlorides and bromides, the gap in r²SCAN with a U was up to 1.5 eV too narrow. We have tested no fluoride, whose gap may be several eV too narrow.", "r²SCAN+U can choose the wrong magnetic order, or give one to a crystal that really has none."], "caution": "Some of these results are doubtful; see the notes after them.", "values": {"conductivity_W_per_m_K": null}, "structure": {"cell": {"a": 8.4, "b": 6.174, "c": 7.171, "beta": 115.35}, "sites": [["Mn", "4e", 0, 0.4671, 0.25], ["Al", "4a", 0, 0, 0], ["F", "4e", 0, 0.0544, 0.25], ["F", "8f", 0.015, 0.2905, 0.9776], ["F", "8f", 0.2327, 0.0234, 0.6198]], "relaxed_in": "r²SCAN+U (U = 1.7 eV on Mn)", "starting_structure": "a calculated one from the Open Quantum Materials Database"}, "ground_state": {"method": "r²SCAN+U", "program": "dft", "energy_above_hull_meV_per_atom": 13, "magnetic_order": "antiferromagnetic"}, "notes_on_the_results": {"notes": ["The conductivity isn't settled, since at 600 K the calculated widths of its phonons are on average 14.4% of their frequencies, and we trust this perturbation theory only up to 8%. Without four-phonon scattering, whose calculated rates are unsure once they are so high, the mean width would be 8.7%. The fitted force constants give no imaginary phonon.", "The solution itself came to 1.75 W/(m K), as a mean over directions. That and the figures below may be far off, and count as no values. In our tests, crystals that were too anharmonic mostly came out at 0.4 to 0.9 times their measured conductivities, but CuI at 4 times. The force constants were fitted to the forces in 100 randomly displaced supercells, with Born charges found by perturbation theory with PBEsol+U, on the crystal as relaxed in that, with a U of 3.9 eV on Mn.", "By direction, the solution came to 1.93 W/(m K) along a, 1.12 along b and 2.30 along c, and its principal values are 1.12, 1.84 and 2.30. The lowest lies along b.", "The heat capacity is 3.24 MJ/(m³ K). In displacements as large as classical thermal motion's, the cubic forces are 24% of the harmonic ones. The strongest bonds set that figure, which says little of a loosely held atom. Over all the modes, most of which carry little heat, the phonons' widths are on average 14.4% of their frequencies, and would be 8.7% without four-phonon scattering. Four-phonon collisions make 36% of the scattering of those that carry the heat.", "Half of the heat is carried by phonons below 149 cm⁻¹, and nine tenths below 547, in a spectrum that reaches 780. Half is carried by free paths of over 0.64 nm, in modes that hold 9.1% of the heat capacity. Half is carried by phonons that are faster than 2.7 km/s, and half by those that live longer than 0.23 ps. These medians follow whichever modes still carry the heat, so more scattering can raise them. Those figures are of the mean over directions. In the worst one, half of the heat is carried by modes that hold 3.1% of the heat capacity, and the carriers' velocities have a median component that way of 1.9 km/s, and their lifetimes a median of 0.26 ps. In the best, those are 6.9%, 2.3 km/s and 0.21 ps.", "By frequency, in steps of 100 cm⁻¹ from zero, the shares of the heat are 36, 23, 10, 7, 13, 6 and 4%, with 2% above 700. By branch, counted from the lowest at each wavevector, the first 6 carry 11, 12, 7, 5, 3 and 2%, and the other 36 together 60%.", "These are the 8 modes with the largest shares of the heat on this mesh of 630 wavevectors, each with its number of equivalent wavevectors, its frequency, speed and lifetime, and their joint share: branch 2 at q = (0, 0, 1/7), ×2, 32 cm⁻¹, 7.3 km/s, 3.9 ps, 3.5%; branch 2 at q = (0, 1/9, 1/7), ×4, 35 cm⁻¹, 6.3 km/s, 1.9 ps, 2.1%; branch 1 at q = (0, 2/9, 1/7), ×4, 42 cm⁻¹, 5.7 km/s, 1.7 ps, 1.3%; branch 1 at q = (0, 1/9, 0), ×2, 14 cm⁻¹, 2.3 km/s, 13 ps, 1.0%; branch 4 at q = (0, 0, 1/7), ×2, 49 cm⁻¹, 6.3 km/s, 1.3 ps, 0.8%; branch 2 at q = (0, 1/9, 0), ×2, 21 cm⁻¹, 3.5 km/s, 4.7 ps, 0.8%; branch 1 at q = (1/5, 0, −1/7), ×2, 28 cm⁻¹, 3.4 km/s, 3.3 ps, 0.7%; branch 1 at q = (1/5, 0, 0), ×2, 20 cm⁻¹, 2.3 km/s, 7.4 ps, 0.7%. The modes nearest Γ also stand for the longer waves that the mesh misses, so their shares, and those of the lowest frequencies, depend on the mesh. The four-phonon rates are sampled at random, so the lifetime and share of a mode that is scattered mostly that way can be far off.", "It would be 41% higher without four-phonon scattering, the same with one isotope of each element, and 1% lower by relaxation times, which treat every collision as resisting the flow. Tunnelling between modes gives 51% of it, or 0.90 W/(m K), which is left out of the shares of the heat above. Our own correction for the longest sound waves, which phono3py's mesh samples poorly, gives 3% of the conductivity. In grains of 100 nm, whose walls scatter every phonon, it is 1.73 W/(m K), or 99% as much. That includes 0.90 W/(m K) of tunnelling, which was calculated again with the walls' scattering added to the modes' widths. Of the heat in those grains, tunnelling aside, half is carried below 155 cm⁻¹ and nine tenths below 551, and the lowest three branches carry 28%. With tunnelling, the conductivity within such a grain is 1.89 W/(m K) along a, 1.11 along b and 2.28 along c. Tunnelling isn't calculated again for the mean values without four-phonon scattering and with one isotope of each element, but is held at 0.90 W/(m K).", "By the fitted force constants, the lowest optical mode at Γ is 36 cm⁻¹, with 100% of its kinetic energy on F (53% on F3 and 45% on F2); and the lowest mode of the waves that double the cell, at q = (1/2, 1/2, 0), is 24 cm⁻¹, with 100% of its kinetic energy on F (58% on F3 and 26% on F1). Under 40 cm⁻¹ the fit can be off by tens of cm⁻¹, and can hide a weak instability. A mode can be low because its atoms are heavy, so these shares needn't show which atom is held most loosely.", "At 600 K its phonons are strongly damped. Heat then also shifts their frequencies, which is left out, and can change the value by a third or more.", "In its harmonic spectrum, by frozen waves, a mode at Γ or on the zone's boundary is too soft, beside the calculation's noise, to be sure of its frequency or that it's real."]}, "run_times": {"this_property": ["Drawing of randomly displaced supercells: 2 s on 4 vCPUs (AMD EPYC).", "r²SCAN+U single point, 100 runs (spin-polarised): from 8 s (42 atoms, 2×2×2 k-mesh) to 32 s (70 atoms, 2×2×2 k-mesh) on 16 vCPUs, summing to 30 min.", "r²SCAN+U single point, 4 runs (42 atoms, 4 k-points, spin-polarised): 24 to 26 s each on 4 vCPUs (Intel Xeon), summing to 99 s.", "PBEsol+U single point (14 atoms, 60 k-points, spin-polarised): 18 s on 4 vCPUs (Intel Xeon).", "PBEsol+U single point (14 atoms, 245 k-points, spin-polarised): 20 s on 16 vCPUs (Intel Xeon).", "PBEsol+U relaxation (14 atoms, 60 k-points, spin-polarised, 7 steps): 14 s on 16 vCPUs (Intel Xeon).", "PBEsol+U single point with band energies, 2 runs (14 atoms, 245 k-points, spin-polarised): 14 s (bands at 20 k-points) and 25 s (bands at 106 k-points) on 16 vCPUs (Intel Xeon).", "PBEsol+U DFPT permittivity and Born charges with their ground state (14 atoms, 60 k-points, further k-points of its own for the field's response, spin-polarised): 21 s on 16 vCPUs (Intel Xeon).", "phono3py and FourPhonon, phonon Boltzmann transport with three-phonon scattering and randomly sampled four-phonon processes, after a fit of force constants to given forces (14 atoms, 630 three-phonon q-points): 4.7 min on 16 vCPUs (AMD EPYC).", "Together these used 9.7 vCPU-hours."]}}